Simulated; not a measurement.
{"formula": "AgNb2Se2S4", "space_group": "C2/m", "property": "orbital make-up of the electronic states", "method": {"name": "r²SCAN+rVV10, with Löwdin's projections of the states", "program": "our DFT code", "known_error": "In our tests on 61 crystals, our DFT code and VASP agreed within 0.05 eV on a centre and 1 point on a share nine times in ten, but another choice of orbitals often changes a share by 10 to 60% of itself, and typically moves a centre by 0.1 eV, or by 0.3 for an early metal's d and 0.7 for a metal's p."}, "notes": ["Our DFT code projects the states on free atoms' orbitals, made orthogonal by Löwdin's method, and our own script averages over energy, so counts and shares are approximate.", "A shell's centre is the mean energy of the middle 80% of its filled states, over all its element's atoms, and its marks are the means around their 10% and 90% points. Its count includes its share of the bonds, so a formally empty shell has one too.", "Energies are from the Fermi level, and states are counted down to −12 eV, or −17 for Nb 4d, Se 4p and S 3p. A shell may have gaps between its marks, so its centre is a mean and needn't be a level. Weight in a distant band can pull a mark far out, and the centre too.", "Densities of states are of both spins, and are converged to about 5%, except beside narrow peaks and in dips. Those at the Fermi level are averaged over about 0.1 eV, so beside a steep edge they take in its tail.", "The rest of the states lies in shells that aren't named, such as most elements' outer s, or in no orbital, as between the atoms. Most metals' empty p shells aren't projected on, so their neighbours' counts and shares take in part of that weight.", "These states are calculated without spin–orbit coupling, which would split Se 4p."], "values": {"filled_shells": {"Ag 4d": {"electrons_per_atom": 9.6, "centre_eV": -5.15, "lower_mark_eV": -6.1, "upper_mark_eV": -3.4}, "Nb 4d": {"electrons_per_atom": 3.9, "centre_eV": null, "lower_mark_eV": null, "upper_mark_eV": -1.3}, "Se 4p": {"electrons_per_atom": 4.3, "centre_eV": -3.03, "lower_mark_eV": -5.6, "upper_mark_eV": -1.0}, "S 3p": {"electrons_per_atom": 4.4, "centre_eV": -3.37, "lower_mark_eV": -5.7, "upper_mark_eV": -1.3}}, "states_at_the_fermi_level_per_eV_per_atom": 0.6, "mean_states_per_eV_per_atom_in_ranges_from_the_fermi_level": {"−1.5 to 0 eV": 0.36, "−0.3 to 0 eV": 0.39, "0 to 0.3 eV": 0.41, "0 to 1.5 eV": 0.36}, "shares_at_the_fermi_level_percent": {"Se 4p": 36, "S 3p": 26, "Nb 4d": 21, "Ag 4d": 11, "the rest": 6}, "states_at_the_fermi_level_per_eV_per_atom_of_its_element": {"Ag 4d": 0.58, "Nb 4d": 0.57, "Se 4p": 0.97, "S 3p": 0.36}}, "structure": {"cell": {"a": 12.282, "b": 3.292, "c": 10.089, "beta": 113.09}, "sites": [["Ag", "2a", 0, 0, 0], ["Nb", "4i", 0.3138, 0, 0.7029], ["Se", "4i", 0.0096, 0, 0.2608], ["S", "4i", 0.2173, 0, 0.1323], ["S", "4i", 0.3334, 0, 0.4537]], "relaxed_in": "r²SCAN+rVV10", "starting_structure": "a calculated one from the Open Quantum Materials Database"}, "ground_state": {"method": "r²SCAN+rVV10", "program": "our DFT code", "energy_above_hull_meV_per_atom": 82, "magnetic_order": "none"}, "notes_on_the_results": {"notes": ["Part of Nb 4d lies far down, among the s bands, which pull its lower mark down to −10.1 eV, and can pull its centre too, which comes out at −3.82 eV, so neither is given as a value.", "Within 1.5 eV of the Fermi level the density of states, per eV and atom and averaged over about 0.1 eV, is highest (0.70) at the lower end of that range. Within 1.5 eV of the Fermi level it is lowest (0.13) at −0.30 eV."]}, "run_times": {"this_property": ["Our DFT code, r²SCAN+rVV10 single point with density of states (9 atoms, 11×11×11 k-mesh, 21×21×21 k-mesh for the density of states): 3.1 min on 16 vCPUs (Intel Xeon)."]}}